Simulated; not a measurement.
{"formula": "ScCoRh2C", "space_group": "P4/mmm", "property": "magnetic ground state among collinear orders", "method": {"name": "r²SCAN", "program": "dft", "known_error": "On metals of V to Ni other than oxides and halides in our tests, it told rightly whether a magnet has a net moment or is an antiferromagnet in 82 of 96, made strong magnets' net moments 14% too large on average, and gave moments to 13 of 22 that have no magnetic order. Its competing phases and elements may have used any of our builds. Put on one zero, their energies agreed within 0.13 meV per atom in nine of ten, but about one magnetic run in fifty ended in another state."}, "notes": ["The moments are spins alone, and a site's is that within a sphere whose radius is about 0.4 of its atom's shortest bond.", "r²SCAN puts the magnetic metals Cr, Fe and Co too low in energy beside many of their compounds, so one that has been made can seem unstable, most of all where that element is among its competing phases.", "Plain r²SCAN's moments in the antiferromagnetic metals that we tested were about right where the measured ones are large, but 1 to 2 μB too high where those are about 2 μB or less. Plain r²SCAN also gives moments, small or large, to many metals that have no magnetic order."], "caution": "Some of these results are doubtful; see the notes after them.", "structure": {"cell": {"a": 4.089, "c": 3.787}, "sites": [["Sc", "1a", 0, 0, 0], ["Co", "1c", 0.5, 0.5, 0], ["Rh", "2e", 0, 0.5, 0.5], ["C", "1d", 0.5, 0.5, 0.5]], "relaxed_in": "r²SCAN", "starting_structure": "a calculated one from the Alexandria database"}, "values": {"magnetic_order": "antiferromagnetic", "kind_of_order_is_decided_in_this_method": true, "net_moment_μB_per_formula_unit": 0.0, "site_moments_μB": {"Co": [0.88, -0.88]}, "list_of_orders": [{"order": "the ground state's order (spins opposed in all of the Co–Co pairs at 3.76 Å and all at 4.09 Å)", "energy_meV_per_magnetic_atom": -16.9}, {"order": "spins opposed in all of the Co–Co pairs at 3.76 Å and half at 4.09 Å", "energy_meV_per_magnetic_atom": -6.7}, {"order": "parallel spins (0.4 μB on Co)", "energy_meV_per_magnetic_atom": 0}, {"order": "spins opposed in none of the Co–Co pairs at 3.76 Å and half at 4.09 Å (0.3 μB on Co)", "energy_meV_per_magnetic_atom": 1.3}]}, "ground_state": {"method": "r²SCAN", "program": "dft", "energy_above_hull_meV_per_atom": 122}, "notes_on_the_results": {"notes": ["By their coarse meshes of k-points, the list's energies can be several meV off.", "Spins are opposed in all of the Co–Co pairs at 3.79 Å and in all at 4.09 Å. The spins form alternating (111) layers, 2.3 Å apart.", "This is the lowest state found from seven collinear starts. The list's distances and energies, per Co, are from rougher runs with fewer k-points, on the structure relaxed from parallel spins. With the two compared states relaxed and with the full k-points, this state lies 17.3 meV per Co below parallel spins. The list leaves out further states, from +2.7 up."]}}